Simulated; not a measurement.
{"formula": "BaSiO3", "space_group": "C2/c", "property": "Raman spectrum", "method": {"name": "harmonic modes at Γ, from force constants, Born charges and Raman tensors by perturbation theory in r²SCAN, with Placzek's formula for a powder's areas at 532 nm and 300 K, off resonance", "program": "The DFT code, with our own scripts for the modes, their symmetries and their areas", "known_error": "In our tests on 40 insulators, half of 110 measured Raman lines were met within 1.4%, and nine in ten within 7%; the line of largest area was the one that is measured strongest in 8 of 10 crystals (whose spectra we took from memory), and no efficiency was set against a measured one."}, "notes": ["Strongest means of largest area. Widths aren't calculated, and a narrow line may stand taller.", "Only a few kinds of bond are examined in naming a mode's motion, so it may also stretch others.", "The remaining notes are on the crystal's structure and ground state.", "The gap in r²SCAN is typically 20 to 30% too narrow, by our tests."], "caution": "Some of these results are doubtful; see the notes after them.", "values": {"lines_allowed_by_symmetry": 42, "strongest_line_cm-1": 961, "strongest_line_percent_of_area": 21, "strongest_line_efficiency_1e-9_per_cm_per_sr": 30, "total_efficiency_1e-9_per_cm_per_sr": 140, "lines": [{"frequency_cm-1": 94, "symmetry": "Bg", "area_percent_of_strongest": 6, "kinetic_energy_and_motion": "Ba 93%"}, {"frequency_cm-1": 97, "symmetry": "Ag", "area_percent_of_strongest": 8, "kinetic_energy_and_motion": "Ba 97%"}, {"frequency_cm-1": 106, "symmetry": "Ag", "area_percent_of_strongest": 9, "kinetic_energy_and_motion": "Ba 93%"}, {"frequency_cm-1": 106, "symmetry": "Bg", "area_percent_of_strongest": 2, "kinetic_energy_and_motion": "Ba 94%"}, {"frequency_cm-1": 108, "symmetry": "Ag", "area_percent_of_strongest": 14, "kinetic_energy_and_motion": "Ba 73%, O 15%"}, {"frequency_cm-1": 108, "symmetry": "Bg", "area_percent_of_strongest": 12, "kinetic_energy_and_motion": "Ba 76%"}, {"frequency_cm-1": 134, "symmetry": "Bg", "area_percent_of_strongest": 3, "kinetic_energy_and_motion": "O 71%, Si 27%; turns Si₃O₉ groups"}, {"frequency_cm-1": 143, "symmetry": "Bg", "area_percent_of_strongest": 28, "kinetic_energy_and_motion": "O 51%, Si 28%, Ba 21%; shifts Si₃O₉ groups"}, {"frequency_cm-1": 143, "symmetry": "Ag", "area_percent_of_strongest": 25, "kinetic_energy_and_motion": "O 46%, Ba 29%, Si 25%; shifts Si₃O₉ groups"}, {"frequency_cm-1": 166, "symmetry": "Ag", "area_percent_of_strongest": 5, "kinetic_energy_and_motion": "O 80%, Si 15%; turns Si₃O₉ groups"}, {"frequency_cm-1": 167, "symmetry": "Bg", "area_percent_of_strongest": 5, "kinetic_energy_and_motion": "O 87%"}, {"frequency_cm-1": 176, "symmetry": "Bg", "area_percent_of_strongest": 1, "kinetic_energy_and_motion": "O 85%"}, {"frequency_cm-1": 183, "symmetry": "Bg", "area_percent_of_strongest": "<1", "kinetic_energy_and_motion": "O 92%; bends Si₃O₉ groups"}, {"frequency_cm-1": 190, "symmetry": "Ag", "area_percent_of_strongest": 4, "kinetic_energy_and_motion": "O 97%; bends Si₃O₉ groups"}, {"frequency_cm-1": 205, "symmetry": "Bg", "area_percent_of_strongest": "<1", "kinetic_energy_and_motion": "O 68%, Si 32%; shifts Si₃O₉ groups"}, {"frequency_cm-1": 273, "symmetry": "Ag", "area_percent_of_strongest": 16, "kinetic_energy_and_motion": "O 78%, Si 21%; bends Si₃O₉ groups"}, {"frequency_cm-1": 283, "symmetry": "Bg", "area_percent_of_strongest": 10, "kinetic_energy_and_motion": "O 76%, Si 23%; bends Si₃O₉ groups"}, {"frequency_cm-1": 284, "symmetry": "Ag", "area_percent_of_strongest": 1, "kinetic_energy_and_motion": "O 98%; bends Si₃O₉ groups"}, {"frequency_cm-1": 313, "symmetry": "Ag", "area_percent_of_strongest": 23, "kinetic_energy_and_motion": "O 90%; bends Si₃O₉ groups"}, {"frequency_cm-1": 321, "symmetry": "Ag", "area_percent_of_strongest": 1, "kinetic_energy_and_motion": "O 98%; bends Si₃O₉ groups"}, {"frequency_cm-1": 332, "symmetry": "Bg", "area_percent_of_strongest": 5, "kinetic_energy_and_motion": "O 96%; bends Si₃O₉ groups"}, {"frequency_cm-1": 348, "symmetry": "Bg", "area_percent_of_strongest": 34, "kinetic_energy_and_motion": "O 88%; bends Si₃O₉ groups"}, {"frequency_cm-1": 351, "symmetry": "Ag", "area_percent_of_strongest": 40, "kinetic_energy_and_motion": "O 86%; bends Si₃O₉ groups"}, {"frequency_cm-1": 428, "symmetry": "Bg", "area_percent_of_strongest": 2, "kinetic_energy_and_motion": "O 71%, Si 29%; bends Si₃O₉ groups"}, {"frequency_cm-1": 429, "symmetry": "Ag", "area_percent_of_strongest": 2, "kinetic_energy_and_motion": "O 70%, Si 30%; bends Si₃O₉ groups"}, {"frequency_cm-1": 458, "symmetry": "Bg", "area_percent_of_strongest": "<1", "kinetic_energy_and_motion": "Si 53%, O 46%; bends Si₃O₉ groups"}, {"frequency_cm-1": 465, "symmetry": "Bg", "area_percent_of_strongest": 3, "kinetic_energy_and_motion": "O 77%, Si 23%; bends Si₃O₉ groups"}, {"frequency_cm-1": 475, "symmetry": "Ag", "area_percent_of_strongest": 2, "kinetic_energy_and_motion": "O 80%, Si 20%; bends Si₃O₉ groups"}, {"frequency_cm-1": 537, "symmetry": "Bg", "area_percent_of_strongest": "<1", "kinetic_energy_and_motion": "O 89%; bends Si₃O₉ groups"}, {"frequency_cm-1": 545, "symmetry": "Ag", "area_percent_of_strongest": 4, "kinetic_energy_and_motion": "O 79%, Si 21%; bends Si₃O₉ groups"}, {"frequency_cm-1": 558, "symmetry": "Ag", "area_percent_of_strongest": 66, "kinetic_energy_and_motion": "O 62%, Si 38%; stretches Si–O symmetrically"}, {"frequency_cm-1": 684, "symmetry": "Ag", "area_percent_of_strongest": "<1", "kinetic_energy_and_motion": "Si 64%, O 36%; stretches Si–O"}, {"frequency_cm-1": 692, "symmetry": "Bg", "area_percent_of_strongest": "<1", "kinetic_energy_and_motion": "Si 61%, O 38%; stretches Si–O"}, {"frequency_cm-1": 882, "symmetry": "Bg", "area_percent_of_strongest": "<1", "kinetic_energy_and_motion": "O 83%, Si 17%; stretches Si–O antisymmetrically"}, {"frequency_cm-1": 904, "symmetry": "Bg", "area_percent_of_strongest": 3, "kinetic_energy_and_motion": "O 68%, Si 32%; stretches Si–O"}, {"frequency_cm-1": 904, "symmetry": "Ag", "area_percent_of_strongest": 5, "kinetic_energy_and_motion": "O 69%, Si 31%; stretches Si–O symmetrically"}, {"frequency_cm-1": 952, "symmetry": "Bg", "area_percent_of_strongest": "<1", "kinetic_energy_and_motion": "O 88%; stretches Si–O"}, {"frequency_cm-1": 954, "symmetry": "Ag", "area_percent_of_strongest": 3, "kinetic_energy_and_motion": "O 88%; stretches Si–O"}, {"frequency_cm-1": 961, "symmetry": "Ag", "area_percent_of_strongest": 100, "kinetic_energy_and_motion": "O 69%, Si 31%; stretches Si–O symmetrically"}, {"frequency_cm-1": 1032, "symmetry": "Bg", "area_percent_of_strongest": 11, "kinetic_energy_and_motion": "O 52%, Si 48%; stretches Si–O antisymmetrically"}, {"frequency_cm-1": 1032, "symmetry": "Ag", "area_percent_of_strongest": 12, "kinetic_energy_and_motion": "O 52%, Si 48%; stretches Si–O antisymmetrically"}, {"frequency_cm-1": 1118, "symmetry": "Bg", "area_percent_of_strongest": "<1", "kinetic_energy_and_motion": "O 51%, Si 49%; stretches Si–O antisymmetrically"}], "optical_modes_by_where_symmetry_allows_them": {"Raman": "20Ag + 22Bg", "infrared": "22Au + 23Bu"}, "mean_electronic_permittivity": 2.7}, "structure": {"cell": {"a": 12.977, "b": 7.513, "c": 11.343, "beta": 111.82}, "sites": [["Ba", "4c", 0.25, 0.25, 0], ["Ba", "8f", 0.0879, 0.2376, 0.4991], ["Si", "4e", 0, 0.8208, 0.25], ["Si", "8f", 0.1188, 0.463, 0.2466], ["O", "4e", 0, 0.3796, 0.25], ["O", "8f", 0.0448, 0.0763, 0.8826], ["O", "8f", 0.101, 0.316, 0.748], ["O", "8f", 0.125, 0.4121, 0.1128], ["O", "8f", 0.2145, 0.4122, 0.379]], "relaxed_in": "r²SCAN", "starting_structure": "a calculated one from the Alexandria database"}, "ground_state": {"method": "r²SCAN", "program": "dft", "energy_above_hull_meV_per_atom": 0, "magnetic_order": "none"}, "notes_on_the_results": {"notes": ["The line at 558 cm⁻¹ is 66% as strong as the strongest, so the calculation's error could make them change places.", "In the vibration at 961 cm⁻¹, with the largest move of an atom taken as 0.1 Å, the first-order changes of length include −0.08 to +0.14 Å for Si–O (1.59 to 1.68 Å long, and changing most at 1.60) and −0.09 to 0.00 Å for Ba–O (2.66 to 2.89 Å long, and changing most at 2.67).", "For the three strongest lines, the sites with at least 15% of the kinetic energy are: O2 (24%), O5 (23%), O4 (20%) and Si2 (17%) in the Ag line at 961 cm⁻¹; O3 (27%) and Si2 (26%) in the Ag line at 558 cm⁻¹; O2 (29%), O5 (26%) and O3 (19%) in the Ag line at 351 cm⁻¹. An element's sites are numbered in the structure's order.", "A separate calculation of its harmonic spectrum, by frozen waves, found no imaginary mode at its own wavevectors."]}, "run_times": {"this_property": ["r²SCAN DFPT Γ-point phonons, permittivity and Born charges with their ground state (30 atoms, 18 k-points, further k-points of its own for the field's response): 67 s on 16 vCPUs (AMD EPYC).", "r²SCAN DFPT Raman tensors and χ⁽²⁾ with their ground state (30 atoms, 18 k-points, further k-points of its own for the field's response): 2.4 min on 16 vCPUs (Intel Xeon).", "Together these used 56 vCPU-minutes."]}}